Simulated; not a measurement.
{"material": "amorphous SiO₂/largely crystalline HfO₂ with an oxide layer of 50% Li and 50% Mg", "family": "dipole layers between amorphous silica and largely crystalline hafnia", "design": {"dopant": "Li", "codopant": "Mg", "share": 50}, "added_cations_1e14_per_cm2": {"Li": 3.63, "Mg": 3.63}, "method": "Learned potentials made this structure. NEP89 quenched the two films, and PET-MAD relaxed them, and then, with every mass set to 25 u, melted the middle of the stack at 5000 K, held it at 3200 K for 4.5 ps, cooled it to 1400 K in 9 ps and then to 100 K, and relaxed it. r²SCAN at 500 eV (PAW, Γ point, dipole correction) then relaxed it for up to 12 steps, towards 0.12 eV/Å. Atoms tagged 0 stayed where the potentials put them, and those tagged 2 moved as one body. The undoped stacks' and crystalline oxides' values were calculated beforehand in the DFT code, with the same PAW files. A threshold shift is the vacuum step of a blank, which is the same stack with a layer of HfO₂, less this stack's.", "check_against_measurements": "This method missed its check: for six elements, differences between mean shifts were 0.32 V off, where 0.25 was allowed and predicting no change gives 0.44. That supports a large change's direction, and not its size. The other quantities are unchecked. No measured shift was compared for Li.", "limits": "There is no silicon channel, gate metal or fixed charge, and the layer was put at the interface by hand. The potentials have no explicit long-range electrostatics. PET-MAD's energies favour large dipoles more than r²SCAN's do, so it probably exaggerates differences between layers. The slab's free faces can set its gap. The melt's height is fixed by an assumed volume for each oxide, which the added thickness mostly repeats.", "note": "This is one small glass. Its step scatters from glass to glass by 0.6 to 1.2 V, depending on the layer, so only the mean of many is a prediction. A state's shares are as the DFT code divides it among the atoms, and another division would give other shares.", "zero_of_the_shifts": "The blank only adds HfO₂ to HfO₂, which should shift nothing, yet its vacuum step lies 0.26 ± 0.05 V from that of the stack with no layer, for an unknown cause. So the zero of these shifts is unsure by about that much, and those from the blank were mostly more negative than the measured ones.", "threshold_shift_of_all_cells_V": {"mean": -0.678, "standard_error": 0.085, "cells": 128, "mean_from_the_stack_with_no_layer": -0.414}, "r2SCAN": {"vacuum_step_hafnia_less_silica_eV": -2.268, "slab_gap_eV": 3.589, "highest_filled_state_shares": {"O": 0.94, "Si": 0.03, "Hf": 0.0, "Mg": 0.0, "Li": 0.03}, "lowest_empty_state_shares": {"O": 0.4, "Si": 0.0, "Hf": 0.6, "Mg": 0.0, "Li": 0.0}, "threshold_shift_V": 0.446, "largest_force_left_eV_per_angstrom": 0.111, "dopants": {"Li": {"effective_coordination_number": 2.45, "oxygen_bond_angstrom": 1.943, "share_of_its_oxygens_on_Si": 1.0, "share_of_its_oxygens_on_Hf": 0.33}, "Mg": {"effective_coordination_number": 4.24, "oxygen_bond_angstrom": 2.032, "share_of_its_oxygens_on_Si": 0.64, "share_of_its_oxygens_on_Hf": 0.57}}, "Si_O_Si_bridges": 38, "oxygens_on_one_Si": 20, "O_O_bonds": 0}, "structure_from_the_learned_potentials": {"cell_angstrom": [10.5, 10.5, 28.0], "elements": "O O Si O O O O O O Si Si Si Si O O Si O Si O O O Si Si O O Si O O Si O O O O Si O Si Si O O Si O O O O O O O O Si O O O Si O O O O Si Si Si Si O Si Si O O O O O Si O O Hf O O Hf O Hf Hf O O O Hf Hf O O Hf O Hf O Hf O O O Hf O Hf O O O O O Hf O O O O O O O O O O O O O O O O Hf O O Hf Hf O O O Hf O O Hf Hf O O O Hf O O Hf Hf O Hf Hf Hf O Mg Li Mg O Mg Li O O Li O Mg O Li", "tags": "11001001010010001110111011101010100111100110100101100101011000010011101021212121212121112222221211111221222211121111211111121122221122221221212211111111111111", "positions_angstrom": [[0.968, 3.827, 12.646], [4.374, 8.469, 10.068], [0.344, 5.976, 6.386], [9.718, 9.804, 5.575], [2.497, 5.162, 14.753], [4.152, 6.838, 8.073], [7.251, 0.693, 5.459], [3.525, 4.402, 10.266], [0.529, 8.757, 7.694], [6.147, 1.438, 14.269], [0.458, 9.596, 9.066], [3.5, 6.407, 6.646], [6.357, 6.326, 13.328], [6.832, 5.11, 6.936], [0.654, 3.058, 8.118], [5.507, 4.121, 6.805], [7.155, 10.258, 9.934], [8.236, 9.275, 10.685], [7.832, 5.509, 9.337], [6.113, 8.684, 8.079], [2.943, 2.169, 8.83], [4.126, 3.126, 9.507], [7.998, 6.232, 10.791], [4.323, 5.068, 6.19], [6.16, 3.133, 14.268], [3.009, 8.839, 10.923], [3.875, 10.094, 16.634], [5.189, 3.599, 8.313], [1.357, 2.001, 9.106], [5.562, 2.706, 5.933], [4.795, 5.922, 13.552], [8.28, 10.356, 7.663], [4.397, 7.718, 16.389], [6.818, 10.139, 8.346], [4.544, 0.043, 5.543], [1.018, 4.884, 15.41], [3.24, 8.8, 15.836], [5.223, 0.973, 13.052], [9.666, 9.349, 9.956], [5.759, 1.071, 6.096], [3.595, 9.379, 7.694], [6.746, 7.824, 13.807], [2.97, 2.166, 12.518], [9.48, 6.137, 7.316], [9.849, 3.329, 18.324], [8.721, 3.647, 7.667], [3.735, 7.748, 5.684], [1.74, 9.151, 9.963], [0.486, 8.895, 6.06], [1.068, 2.232, 10.683], [7.678, 7.788, 10.485], [1.92, 6.02, 6.864], [4.563, 8.34, 8.498], [9.343, 5.907, 11.538], [1.916, 9.595, 5.615], [4.773, 2.023, 10.607], [0.292, 7.362, 5.49], [4.116, 1.222, 11.868], [7.613, 3.914, 14.717], [8.717, 0.44, 6.191], [3.476, 9.358, 6.065], [0.119, 4.393, 5.908], [10.071, 3.192, 6.902], [1.348, 2.304, 12.319], [9.642, 1.796, 6.19], [0.574, 0.648, 8.69], [2.798, 7.528, 11.783], [0.58, 1.116, 13.125], [7.629, 0.794, 14.14], [8.234, 5.179, 7.804], [6.718, 5.863, 11.818], [5.866, 0.78, 7.692], [6.608, 5.974, 21.014], [7.807, 3.541, 16.306], [4.859, 7.088, 20.723], [6.58, 7.165, 16.849], [6.606, 4.601, 22.486], [5.029, 4.398, 18.467], [1.36, 3.311, 22.114], [10.424, 5.852, 14.737], [3.109, 4.602, 22.485], [6.585, 0.473, 18.77], [8.359, 8.561, 22.11], [8.112, 9.293, 14.165], [1.361, 9.816, 20.527], [10.227, 0.477, 18.836], [4.298, 4.38, 14.861], [9.975, 8.929, 14.644], [3.107, 5.974, 21.012], [3.108, 9.851, 22.486], [10.109, 0.728, 21.01], [10.108, 4.604, 22.487], [3.109, 2.161, 22.541], [6.609, 7.411, 22.539], [1.289, 9.576, 18.316], [1.36, 4.565, 20.53], [10.423, 1.894, 17.057], [7.134, 5.464, 14.53], [1.821, 2.679, 17.901], [5.732, 1.139, 15.802], [6.451, 8.459, 18.374], [8.357, 4.566, 20.531], [8.359, 3.31, 22.114], [8.559, 0.902, 16.98], [10.109, 2.163, 22.538], [3.108, 7.41, 22.536], [4.859, 1.839, 20.724], [10.109, 7.414, 22.538], [0.47, 3.372, 15.731], [8.431, 9.622, 12.234], [1.323, 0.452, 16.69], [8.357, 9.815, 20.526], [8.355, 6.285, 16.914], [7.676, 8.822, 16.266], [3.139, 0.426, 18.875], [3.04, 8.287, 18.808], [8.358, 7.09, 20.722], [3.14, 5.339, 18.809], [6.504, 5.876, 18.718], [3.203, 1.564, 16.911], [1.288, 5.616, 16.901], [4.723, 2.539, 17.814], [6.758, 1.903, 17.361], [6.608, 0.725, 21.013], [10.082, 5.741, 18.972], [1.846, 8.301, 16.598], [10.108, 9.854, 22.48], [1.36, 8.561, 22.11], [4.858, 9.812, 20.529], [1.36, 1.842, 20.723], [8.362, 9.704, 18.165], [1.136, 4.439, 18.527], [4.86, 4.563, 20.528], [6.609, 2.161, 22.54], [6.609, 9.852, 22.485], [4.859, 8.558, 22.112], [6.868, 3.398, 18.693], [8.358, 1.842, 20.722], [3.108, 0.725, 21.014], [8.376, 4.788, 18.289], [1.358, 7.091, 20.721], [4.602, 9.411, 18.532], [10.108, 5.976, 21.014], [4.86, 3.31, 22.112], [3.46, 2.663, 15.323], [10.135, 7.435, 16.111], [9.202, 1.702, 13.29], [2.866, 6.77, 17.464], [5.042, 5.146, 16.553], [9.923, 4.911, 13.025], [3.157, 7.118, 13.478], [10.035, 8.591, 17.888], [8.737, 3.488, 13.707], [4.086, 6.152, 10.787], [2.843, 8.999, 14.322], [1.073, 9.873, 13.924], [3.411, 10.282, 11.597], [1.876, 4.595, 11.092]]}, "structure_after_r2SCAN": {"cell_angstrom": [10.5, 10.5, 28.0], "elements": "O O Si O O O O O O Si Si Si Si O O Si O Si O O O Si Si O O Si O O Si O O O O Si O Si Si O O Si O O O O O O O O Si O O O Si O O O O Si Si Si Si O Si Si O O O O O Si O O Hf O O Hf O Hf Hf O O O Hf Hf O O Hf O Hf O Hf O O O Hf O Hf O O O O O Hf O O O O O O O O O O O O O O O O Hf O O Hf Hf O O O Hf O O Hf Hf O O O Hf O O Hf Hf O Hf Hf Hf O Mg Li Mg O Mg Li O O Li O Mg O Li", "tags": "11001001010010001110111011101010100111100110100101100101011000010011101021212121212121112222221211111221222211121111211111121122221122221221212211111111111111", "positions_angstrom": [[0.967, 3.939, 12.578], [4.366, 8.49, 10.065], [0.344, 5.976, 6.386], [9.718, 9.804, 5.575], [2.453, 5.379, 14.664], [4.152, 6.838, 8.073], [7.251, 0.693, 5.459], [3.454, 4.415, 10.208], [0.529, 8.757, 7.694], [6.089, 1.566, 14.184], [0.458, 9.596, 9.066], [3.5, 6.407, 6.646], [6.323, 6.45, 13.252], [6.832, 5.11, 6.936], [0.654, 3.058, 8.118], [5.507, 4.121, 6.805], [7.138, 10.304, 9.928], [8.224, 9.321, 10.655], [7.813, 5.527, 9.32], [6.113, 8.684, 8.079], [2.943, 2.148, 8.811], [4.099, 3.142, 9.477], [8.024, 6.295, 10.735], [4.323, 5.068, 6.19], [6.098, 3.256, 14.149], [2.996, 8.861, 10.907], [3.763, 10.281, 16.496], [5.189, 3.599, 8.313], [1.357, 1.999, 9.091], [5.562, 2.706, 5.933], [4.753, 6.05, 13.398], [8.28, 10.356, 7.663], [4.308, 7.898, 16.269], [6.818, 10.139, 8.346], [4.544, 0.043, 5.543], [0.959, 5.081, 15.28], [3.15, 8.976, 15.708], [5.17, 1.018, 13.009], [9.659, 9.367, 9.946], [5.759, 1.071, 6.096], [3.595, 9.379, 7.694], [6.69, 7.943, 13.77], [2.925, 2.199, 12.499], [9.48, 6.137, 7.316], [9.747, 3.52, 18.185], [8.721, 3.647, 7.667], [3.735, 7.748, 5.684], [1.73, 9.155, 9.952], [0.486, 8.895, 6.06], [1.05, 2.29, 10.655], [7.658, 7.841, 10.448], [1.92, 6.02, 6.864], [4.563, 8.34, 8.498], [9.418, 6.011, 11.404], [1.916, 9.595, 5.615], [4.747, 2.076, 10.599], [0.292, 7.362, 5.49], [4.062, 1.26, 11.828], [7.544, 4.044, 14.601], [8.717, 0.44, 6.191], [3.476, 9.358, 6.065], [0.119, 4.393, 5.908], [10.071, 3.192, 6.902], [1.314, 2.399, 12.286], [9.642, 1.796, 6.19], [0.574, 0.648, 8.69], [2.759, 7.536, 11.736], [0.49, 1.263, 13.11], [7.584, 0.954, 14.052], [8.234, 5.179, 7.804], [6.793, 5.921, 11.805], [5.866, 0.78, 7.692], [6.502, 6.17, 20.866], [7.749, 3.683, 16.192], [4.754, 7.284, 20.575], [6.476, 7.338, 16.722], [6.501, 4.797, 22.338], [4.923, 4.58, 18.322], [1.255, 3.506, 21.966], [10.365, 6.028, 14.589], [3.004, 4.798, 22.337], [6.48, 0.651, 18.65], [8.254, 8.757, 21.962], [8.039, 9.448, 14.109], [1.256, 10.012, 20.379], [10.155, 0.69, 18.7], [4.234, 4.547, 14.718], [9.879, 9.089, 14.629], [3.002, 6.17, 20.864], [3.003, 10.047, 22.338], [10.004, 0.924, 20.862], [10.003, 4.8, 22.339], [3.004, 2.356, 22.393], [6.504, 7.606, 22.391], [1.19, 9.782, 18.175], [1.255, 4.761, 20.382], [10.312, 2.085, 16.915], [7.046, 5.587, 14.477], [1.709, 2.856, 17.774], [5.658, 1.294, 15.713], [6.338, 8.629, 18.263], [8.252, 4.762, 20.383], [8.254, 3.506, 21.966], [8.456, 1.075, 16.873], [10.004, 2.358, 22.39], [3.003, 7.606, 22.389], [4.754, 2.035, 20.576], [10.004, 7.609, 22.39], [0.41, 3.576, 15.617], [8.412, 9.696, 12.195], [1.214, 0.642, 16.528], [8.252, 10.011, 20.378], [8.263, 6.479, 16.785], [7.551, 9.016, 16.182], [3.037, 0.621, 18.732], [2.948, 8.486, 18.687], [8.253, 7.286, 20.574], [3.036, 5.533, 18.671], [6.396, 6.064, 18.573], [3.094, 1.753, 16.778], [1.178, 5.828, 16.772], [4.62, 2.719, 17.7], [6.664, 2.087, 17.256], [6.503, 0.921, 20.866], [9.981, 5.928, 18.826], [1.755, 8.494, 16.477], [10.003, 10.05, 22.332], [1.255, 8.757, 21.962], [4.753, 10.008, 20.381], [1.255, 2.038, 20.575], [8.248, 9.871, 18.029], [1.033, 4.623, 18.38], [4.754, 4.759, 20.38], [6.504, 2.356, 22.392], [6.504, 10.048, 22.337], [4.754, 8.754, 21.964], [6.761, 3.597, 18.569], [8.253, 2.037, 20.574], [3.003, 0.921, 20.866], [8.279, 4.97, 18.145], [1.253, 7.286, 20.574], [4.511, 9.599, 18.389], [10.002, 6.172, 20.866], [4.754, 3.505, 21.964], [3.372, 2.86, 15.209], [10.072, 7.569, 16.018], [9.103, 1.849, 13.109], [2.759, 6.971, 17.348], [4.956, 5.316, 16.413], [9.904, 5.019, 12.914], [3.058, 7.204, 13.438], [9.936, 8.784, 17.783], [8.676, 3.636, 13.594], [3.95, 6.172, 10.742], [2.739, 9.14, 14.196], [0.962, 10.034, 13.915], [3.373, 10.322, 11.554], [1.729, 4.626, 10.897]]}, "run_times": ["melt and quench of 2 cells with the learned potential PET-MAD, 64 runs (158 atoms): 2,810 to 4,881 s each on 4 vCPUs (AMD EPYC, Intel Xeon).", "r²SCAN relaxation, 128 runs (158 atoms): 86 to 916 s each on 16 vCPUs (AMD EPYC, Intel Xeon).", "HSE06 single point, 4 runs (158 atoms): 367 to 1,049 s each on 16 vCPUs (AMD EPYC, Intel Xeon)."]}